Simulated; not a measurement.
{"formula": "Sc4TiCo5", "space_group": "P4/mmm", "property": "magnetic moments under pressure", "method": {"name": "r²SCAN, from cells of slightly less and more volume with the shape and atoms relaxed, at 0 K", "program": "dft", "known_error": "In our tests of r²SCAN on three strongly magnetic metals, the net moment's fall with pressure was within 12% of the measured one in two of them, but three times too small in YFe₂, and in 29 crystals whose d ln m/d ln V was 1 or more, another meta-GGA found no magnetic order in half, and typically differed by a factor of two in the rest."}, "notes": ["The remaining notes are on the crystal's structure and ground state.", "r²SCAN puts the magnetic metals Cr, Fe and Co too low in energy beside many of their compounds, so one that has been made can seem unstable, most of all where that element is among its competing phases.", "r²SCAN can give a metal moments that are too large, or that the real one lacks, and can choose the wrong order."], "values": {"log_moment_slope_with_log_volume": 2.07, "hydrostatic_bulk_modulus_GPa": 111}, "structure": {"cell": {"a": 3.098, "c": 15.629}, "sites": [["Sc", "2g", 0, 0, 0.1973], ["Sc", "2g", 0, 0, 0.3989], ["Ti", "1a", 0, 0, 0], ["Co", "1d", 0.5, 0.5, 0.5], ["Co", "2h", 0.5, 0.5, 0.0885], ["Co", "2h", 0.5, 0.5, 0.2961]], "relaxed_in": "r²SCAN", "starting_structure": "a calculated one from the Open Quantum Materials Database"}, "ground_state": {"method": "r²SCAN", "program": "dft", "energy_above_hull_meV_per_atom": 6, "magnetic_order": "ferrimagnetic"}, "notes_on_the_results": {"notes": ["With 2% less and more volume (steps of 0.02 in ln V), and the shape and atoms relaxed, in the same magnetic order, the pressure changes by +2.32 and −2.12 GPa, which is a bulk modulus of 111 GPa. Each 1% of volume changes a by 0.33% and c by 0.33%.", "The integral of the spin density's size, which is 1.03 μB per atom, changes by −4.14% when squeezed and by +4.16% when stretched, so d ln m/d ln V is 2.07. The net moment changes by +0.026 and −0.030 μB per formula unit."]}, "run_times": {"this_property": ["r²SCAN relaxation in a fixed cell, 5 runs (10 atoms, 576 k-points, spin-polarised): from 21 s to 34 s (both of those: 2 steps) on 16 vCPUs (Intel Xeon), summing to 2.1 min."]}}